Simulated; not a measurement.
{"formula": "YMgAg", "space_group": "P-62m", "property": "plasma frequency and Fermi velocity", "method": {"name": "r²SCAN", "program": "The DFT code and BoltzTraP2 26.3.1", "known_error": "In our tests on 28 metals, its plasma frequencies missed the measured ones by 13% in the median and were mostly too high, most of all in the magnets Fe and FeSn, at 1.7 and 2.6 times the measured."}, "notes": ["BoltzTraP2 interpolated the bands from 228 irreducible k-points. The sums over the Fermi surface are at 300 K, without spin–orbit coupling. The plasma frequency is Drude's, unscreened. All electrons are taken to have one mean free path λ, which isn't calculated. Correlations that make electrons heavier are left out."], "values": {"plasma_frequency_eV": 3.86, "rms_fermi_velocity_1e5_m_per_s": 4.12, "resistivity_times_mean_free_path_1e-16_ohm_m2": 15.2, "lowest_plasma_frequency_eV": 3.34, "highest_plasma_frequency_eV": 4.72, "resistivity_times_mean_free_path_along_best_axis_1e-16_ohm_m2": 9.3, "resistivity_times_mean_free_path_along_worst_axis_1e-16_ohm_m2": 22.1}, "structure": {"cell": {"a": 7.699, "c": 4.118}, "sites": [["Y", "3f", 0.413, 0, 0], ["Mg", "3g", 0.7552, 0, 0.5], ["Ag", "1a", 0, 0, 0], ["Ag", "2d", "1/3", "2/3", 0.5]], "relaxed_in": "r²SCAN", "starting_structure": "a measured one from the Crystallography Open Database"}, "ground_state": {"method": "r²SCAN", "program": "dft", "energy_above_hull_meV_per_atom": 0, "magnetic_order": "none"}, "notes_on_the_results": {"notes": ["The plasma frequency is 3.34 eV in the ab plane and 4.72 along c, with a root mean square of 3.86.", "The resistivity times λ is 22.1 × 10⁻¹⁶ Ω m² in the ab plane and 9.30 along c, with a harmonic mean of 15.2."]}, "run_times": {"this_property": ["r²SCAN single point with band energies (9 atoms, 250 k-points, bands at 42 k-points): 17 s on 4 vCPUs (AMD EPYC).", "r²SCAN single point with band energies, 4 runs (9 atoms, 250 k-points): from 9 s (bands at 108 k-points) to 35 s (bands at 320 k-points) on 16 vCPUs, summing to 94 s.", "BoltzTraP2, band interpolation and Boltzmann transport, 3 runs (9 atoms, 6 bands): from 5 s (42 irreducible k-points) to 5 s (228 irreducible k-points) on 4 vCPUs (Intel Xeon), summing to 15 s.", "Together these used 27 vCPU-minutes."]}}